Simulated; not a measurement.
{"formula": "C4H8ClNO2S", "space_group": "P2_1/c", "property": "relaxed structure and formation energy", "method": {"name": "r²SCAN+rVV10", "program": "dft", "known_error": "On molecular and organic crystals with hydrogen in our tests, none with a Hubbard U, it put 14 formation energies 0.1 eV per atom below their measured enthalpies, and made volumes 5% too small, on average. Its competing phases and elements may have used any of our builds. Put on one zero, their energies agreed within 0.13 meV per atom in nine of ten, but about one magnetic run in fifty ended in another state."}, "notes": ["The hull is built from a list of measured and predicted phases of these elements, in the same method. Most of those were relaxed by a learned potential and then loosely by DFT, which in a few left the potential's cell as it was.", "The formation energy leaves out zero-point energy, which matters with so much hydrogen.", "The cohesive energy is relative to free atoms, and not to free molecules.", "An organic compound can lie far above the hull and still keep, since its bonds change only over high barriers.", "The groups are judged by their atoms' distances, and leave out bonds to metals.", "A label such as C1 counts that element's sites, in the structure's order.", "The formation energy is relative to graphite, H₂ molecules, O₂ molecules, N₂ molecules, orthorhombic S₈ and Cl₂ molecules.", "Our list of phases has no other structure of this formula, so none was compared.", "In a crystal of molecules, the gap in r²SCAN+rVV10 was typically 35 to 45% narrower than by G₀W₀ in our tests."], "structure": {"cell": {"a": 5.912, "b": 7.968, "c": 14.754, "beta": 90.89}, "sites": [["C", "4e", 0.0296, 0.2185, 0.4857], ["C", "4e", 0.107, 0.6694, 0.4648], ["C", "4e", 0.1313, 0.5337, 0.3151], ["C", "4e", 0.2149, 0.1718, 0.5354], ["H", "4e", 0.0105, 0.6743, 0.0817], ["H", "4e", 0.0155, 0.5142, 0.258], ["H", "4e", 0.179, 0.0868, 0.8447], ["H", "4e", 0.2831, 0.5988, 0.2932], ["H", "4e", 0.3479, 0.0878, 0.5153], ["H", "4e", 0.3436, 0.6354, 0.5529], ["H", "4e", 0.3828, 0.6424, 0.7028], ["H", "4e", 0.4672, 0.6919, 0.1544], ["O", "4e", 0.2981, 0.5997, 0.4881], ["O", "4e", 0.3772, 0.7054, 0.6456], ["N", "4e", 0.0176, 0.634, 0.3831], ["S", "4e", 0.2268, 0.2388, 0.1395], ["Cl", "4e", 0.3628, 0.5372, 0.834]], "relaxed_in": "r²SCAN+rVV10", "before_relaxation": {"source": "a measured one from the Crystallography Open Database", "space_group": "P2_1/c", "cell": {"a": 6.029, "b": 8.242, "c": 14.722, "beta": 91.92}, "sites": [["C", "4e", 0.03, 0.2165, 0.4843], ["C", "4e", 0.1044, 0.675, 0.4668], ["C", "4e", 0.1257, 0.5417, 0.3167], ["C", "4e", 0.211, 0.1721, 0.5348], ["H", "4e", 0.0029, 0.68, 0.0759], ["H", "4e", 0.0199, 0.5177, 0.2665], ["H", "4e", 0.177, 0.0599, 0.8448], ["H", "4e", 0.2528, 0.6009, 0.2934], ["H", "4e", 0.3202, 0.0991, 0.514], ["H", "4e", 0.331, 0.636, 0.544], ["H", "4e", 0.396, 0.655, 0.693], ["H", "4e", 0.467, 0.717, 0.156], ["O", "4e", 0.2917, 0.6065, 0.4914], ["O", "4e", 0.4002, 0.7069, 0.6476], ["N", "4e", 0.0167, 0.6416, 0.3848], ["S", "4e", 0.2239, 0.2407, 0.139], ["Cl", "4e", 0.363, 0.5368, 0.8337]]}}, "values": {"formation_energy_eV_per_atom": -0.426, "energy_above_hull_meV_per_atom": 199, "cohesive_energy_eV_per_atom": 4.22, "band_gap_eV": 3.7, "gap_is_direct": false, "least_direct_gap_eV": 3.71, "density_g_per_cm3": 1.62, "volume_Å3_per_atom": 10.22, "magnetic_order": "none", "covalent_groups_of_non_metals_per_formula_unit": {"C4H6NOS": 1, "H2O": 1}, "dimensions_of_bonding": 0, "is_polar": false, "nearest_neighbours_Å": {"H–O": 0.98, "C–H": 1.08, "C–O": 1.3, "C–N": 1.34, "C–S": 1.69, "H–Cl": 2.09}, "neighbours": {"C1": "1 H at 1.08 Å and 2 C at 1.36 and 1.41 Å (C–C–C 111°)", "C2": "1 O at 1.30 Å, 1 N at 1.34 Å and 1 C at 1.41 Å", "C3": "3 H at 1.09 Å and 1 N at 1.46 Å", "C4": "1 H at 1.08 Å, 1 C at 1.36 Å and 1 S at 1.69 Å (C–C–S 113°)", "H1, H2, H3, H4 and H5": "1 C at 1.08 to 1.09 Å", "H6": "1 O at 1.03 Å, facing 1 O at 1.49 Å (O–H···O 171°)", "H7 and H8": "1 O at 0.98 Å, facing 1 Cl at 2.09 to 2.12 Å (O–H···Cl 171 to 175°)", "O1": "1 H at 1.03 Å and 1 C at 1.30 Å", "O2": "2 H at 0.98 Å (108° apart)", "N": "2 C at 1.34 and 1.46 Å (124° apart) and 1 S at 1.70 Å", "S": "1 C at 1.69 Å and 1 N at 1.70 Å (C–S–N 90°)", "Cl": "2 H at 2.09 and 2.12 Å (113° apart)"}, "lowest_mixture_of_other_formulas": [{"formula": "H2O", "space_group": "R-3", "share_of_atoms": 0.353, "formation_energy_eV_per_atom": -1.067, "structure_is_from": "the Materials Project"}, {"formula": "NH4Cl", "space_group": "P-43m", "share_of_atoms": 0.353, "formation_energy_eV_per_atom": -0.706, "structure_is_from": "the Materials Project"}, {"formula": "C", "share_of_atoms": 0.235}, {"formula": "S", "share_of_atoms": 0.059}], "energy_above_that_mixture_meV_per_atom": 199}, "measured": ["Measured at 173 K: a = 6.029 Å, b = 8.242 Å, c = 14.722 Å and β = 91.92° (Kato et al., Acta Crystallographica E, 2007; COD 2213046). The relaxed volume is 5.0% smaller. In the measured cell, the relaxed fractional coordinates put every atom but H within 0.15 Å of its measured place, and every H within 0.23 Å. A measured place of H is often rough, above all where it was found with X-rays, which hardly see H and put it too near the atom that it is bonded to.", "Measured: volume 10.75 Å³/atom (173 K, diffraction)."], "notes_on_the_results": {"notes": ["DFT reaches this structure both by itself and after a learned potential has taken the relaxation's first steps. No distortion of lower symmetry was looked for, except any that an order of spins or orbitals brings, so the crystal may be unstable against one.", "The strongest bonds, judged by their lengths, form separate C₄H₆ONS and H₂O groups and single Cl atoms, and the shortest contact between those is H–O at 1.49 Å. Between atoms other than H it is O–O at 2.51 Å.", "The relaxed crystal is itself among the listed phases, and the Materials Project or the COD lists a sample in its space group.", "No moments survive from a start with parallel spins.", "The band gap is indirect, from a point near k = (0, 0.35, 0) to Γ. At their nearest, the two edges' k-points lie 0.28 Å⁻¹ apart. The least direct gap lies at Γ. Here k is in the reciprocal axes of the conventional cell."]}, "run_times": {"relaxation_and_ground_state": ["The learned potential PET-MAD, first guess at the structure, which DFT may not use (68 atoms): 23 s on 4 vCPUs (Intel Xeon).", "r²SCAN+rVV10 single point, 2 runs (68 atoms, 12 k-points, spin-polarised): 7 to 10 s each on 16 vCPUs (AMD EPYC).", "r²SCAN+rVV10 relaxation, 3 runs (68 atoms): from 24 s (12 k-points, 10 steps) to 1.7 min (12 k-points, 19 steps) on 16 vCPUs, summing to 2.6 min.", "r²SCAN+rVV10 single point with band energies, 2 runs (68 atoms, 18 k-points): 12 s (bands at 14 k-points) and 32 s (bands at 43 k-points) on 16 vCPUs (AMD EPYC).", "Together these used 60 vCPU-minutes."]}}